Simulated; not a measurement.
{"formula": "Hg3Se2S", "space_group": "Cc", "property": "electric field gradients and quadrupole couplings", "method": {"name": "r²SCAN+rVV10", "program": "dft", "known_error": "These runs use's own PAW data, which differ from the ground state's."}, "notes": ["The gradients are for atoms at rest. Vzz is the tensor's principal value of largest size. A coupling is the size of eQVzz/h, for the isotope's tabulated quadrupole moment Q (Stone, IAEA, INDC(NDS)-0833, 2021). A site's number counts its element's sites in the structure's order.", "Spin–orbit coupling is left out, which can move the gradients at and beside Hg. In our tests it moved some heavy elements' by next to nothing, and Bi's in Bi₂Se₃ by over half."], "caution": "Some of these results are doubtful; see the notes after them.", "structure": {"cell": {"a": 7.42, "b": 12.857, "c": 7.419, "beta": 109.44}, "sites": [["Hg", "4a", 0, 0.0778, 0], ["Hg", "4a", 0.0017, 0.2431, 0.5148], ["Hg", "4a", 0.0131, 0.4165, 0.0179], ["Se", "4a", 0.3795, 0.0848, 0.1369], ["Se", "4a", 0.3805, 0.2529, 0.6354], ["S", "4a", 0.3791, 0.4192, 0.1351]], "relaxed_in": "r²SCAN+rVV10", "starting_structure": "a calculated one from the Alexandria database"}, "values": {"sites": {"Hg1": {"Vzz_1e21_V_per_m2": 4.04, "asymmetry": 0.88, "Vzz_axis": "at 85° to its shortest bond (to S)", "isotope": "201Hg", "quadrupole_coupling_size_MHz": 37.8, "highest_NQR_line_MHz": 21.2}, "Hg2": {"Vzz_1e21_V_per_m2": -3.75, "asymmetry": 0.29, "Vzz_axis": "towards a neighbouring S", "isotope": "201Hg", "quadrupole_coupling_size_MHz": 35.0, "highest_NQR_line_MHz": 17.8}, "Hg3": {"Vzz_1e21_V_per_m2": 2.72, "asymmetry": 0.46, "Vzz_axis": "at 85° to its shortest bond (to S)", "isotope": "201Hg", "quadrupole_coupling_size_MHz": 25.4, "highest_NQR_line_MHz": 13.2}, "Se1": {"Vzz_1e21_V_per_m2": -2.08, "asymmetry": 0.25}, "Se2": {"Vzz_1e21_V_per_m2": -1.02, "asymmetry": 0.61}, "S": {"Vzz_1e21_V_per_m2": 0.7, "asymmetry": 0.28, "isotope": "33S", "quadrupole_coupling_size_MHz": 1.18, "highest_NQR_line_MHz": 0.596}}}, "ground_state": {"method": "r²SCAN+rVV10", "program": "dft", "energy_above_hull_meV_per_atom": 32, "magnetic_order": "none"}, "notes_on_the_results": {"notes": ["At Se1, Se2 and S, a coarser mesh of k-points may change the gradient by up to a quarter, or by 0.04 × 10²¹ V/m² where it is small.", "We haven't compared a gradient at Hg1, Hg2 and Hg3 with measurement, so the known error doesn't cover it.", "Where the asymmetry is near 1, Vzz's sign and axis say little.", "The remaining notes are on the crystal's structure and ground state.", "The ground state's bands, in r²SCAN+rVV10, touch or overlap only slightly, and that functional can close a real gap."]}, "run_times": {"this_property": ["r²SCAN+rVV10 single point with electric field gradients (12 atoms, 576 k-points): 80 s on 16 vCPUs (Intel Xeon).", "r²SCAN+rVV10 single point with electric field gradients on a coarser k-mesh as a check (12 atoms, 288 k-points): 2.4 min on 4 vCPUs (Intel Xeon).", "Together these used 31 vCPU-minutes."]}}